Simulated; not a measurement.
{"material": "amorphous Hf₇₃Ba₂₇ oxynitride with 49% N", "family": "amorphous high-κ oxides", "design": {"base": "Hf", "second": "Ba", "second_percent": 27, "third": null, "third_percent": 0, "fourth": null, "fourth_percent": 0, "nitrogen": 49}, "nominal_atomic_percent": {"Ba": 11.3, "Hf": 30.55, "N": 28.49, "O": 29.66}, "method": "One cell of this glass, which learned potentials quenched from the melt and DFT then relaxed. One cell's values scatter about the glass's. Springs kept the hot anions from pairing. So fast a quench leaves more disorder than a real glass has, and the composition may really crystallise or unmix. VASP then calculated the cells in r²SCAN+rVV10 at one k-point, without spin. A cell counts as relaxed if no force is over 0.15 eV/Å. A learned potential proposes how the ions follow a strain or a field, and directions in which it slides are pinned. That can leave one cell's modulus a fifth too high. The moduli are Voigt's averages, an upper bound. Neighbours are counted within 1.32 times the cation's usual distance to its three nearest anions, and their means are over the cations. The mean bond length averages each kind of bond's median. The formation energy is from the elements' crystals and molecules, whose runs had their own cutoff and k-meshes, with no correction. The electrons' responses are plain r²SCAN's. The spectrum is of independent electrons on a finer mesh, with the empty bands raised by HSE06's shift. Tauc's line is fitted where α is 30,000 to 200,000 per cm, and no gap is given where it ends well below the cells' lowest transitions. The index is at 633 nm, from ε∞ in a finite field, with that spectrum's dispersion.", "check_against_measurements": {"summary": "Against measurements on dense films and bulk glasses of oxides and oxynitrides, this method's mean error, and its root-mean-square error in a change, were: density 1% low and 5% (45 cases); Young's modulus 18% low and 21% (29 cases); index 1% high and 3% (34 cases); dielectric constant κ 3% low and 37% (76 cases); Tauc gap 13% low and 23% (31 cases, and 1 with no value). Over amorphous materials of all sorts, they were 1% high and 2% for 50 bond lengths, and 1% high and 13% for 53 coordination numbers. No formation energy or thermal conductivity was compared.", "properties": {"density": {"bar": "met", "least_change_taken_as_resolved": "12%"}, "Young's modulus": {"bar": "missed, with an error in a change of 21% (23% among films), against a bar of 11% and 64% for predicting no change", "least_change_taken_as_resolved": "26%"}, "refractive index": {"bar": "missed, with an error in a change of 4.1% among films, against a bar of 3.5% and 19% for predicting no change", "least_change_taken_as_resolved": "7%"}, "dielectric constant κ": {"bar": "missed, with an error in a change of 37% (45% among films), against a bar of 15% and 90% for predicting no change", "least_change_taken_as_resolved": "57%"}, "Tauc gap": {"bar": "missed, with an error in a change of 23%, against a bar of 9% and 39% for predicting no change", "least_change_taken_as_resolved": "26%"}, "mean bond length": {"bar": "missed, with an error in a change of 2.7% among films, against a bar of 2% and 22% for predicting no change", "least_change_taken_as_resolved": "4%"}, "mean coordination number": {"bar": "missed, with an error in a change of 13% (15% among films), against a bar of 10% and 69% for predicting no change", "least_change_taken_as_resolved": "17%"}}}, "atoms_in_the_cell": {"Ba": 11, "Hf": 30, "N": 28, "O": 29}, "density_g_per_cm3": 8.039, "youngs_modulus_gpa": 87.088, "mean_coordination": 5.512, "mean_bond_length_angstrom": 2.337, "formation_energy_ev_per_atom": -2.561, "bulk_modulus_gpa": 80.582, "shear_modulus_gpa": 32.991, "failures": [], "structure_from_the_learned_potential": {"cubic_cell_side_angstrom": 11.698, "positions_angstrom": {"Ba": [[6.508, 5.855, 6.798], [9.334, 9.423, 10.153], [0.023, 3.663, 8.335], [0.594, 3.954, 3.833], [4.435, 7.497, 2.551], [8.81, 4.137, 11.07], [1.438, 9.887, 4.429], [6.283, 6.98, 10.691], [2.157, 6.331, 10.367], [4.952, 2.96, 9.581], [4.679, 10.268, 10.502]], "Hf": [[3.848, 4.07, 1.06], [3.135, 1.45, 4.08], [11.334, 0.921, 5.434], [9.933, 6.744, 7.58], [0.959, 9.702, 0.513], [10.646, 0.862, 11.335], [2.813, 1.074, 7.549], [3.826, 8.155, 7.281], [9.7, 9.416, 6.024], [10.044, 10.093, 2.675], [11.192, 0.229, 8.361], [0.701, 3.748, 0.443], [9.311, 2.002, 2.441], [5.156, 10.984, 4.865], [9.098, 7.176, 1.103], [7.122, 8.584, 4.666], [8.2, 0.408, 4.771], [1.156, 6.709, 6.155], [8.176, 1.231, 8.337], [6.936, 5.121, 3.203], [0.885, 6.913, 2.065], [5.865, 2.346, 5.645], [8.902, 3.531, 5.705], [10.296, 6.821, 4.057], [5.96, 1.725, 1.921], [3.122, 4.233, 6.488], [2.27, 1.032, 10.854], [6.778, 9.5, 7.742], [0.854, 8.844, 8.432], [6.888, 10.121, 1.652]], "N": [[0.243, 6.958, 8.269], [3.538, 0.621, 9.392], [9.087, 8.523, 3.864], [6.059, 9.677, 3.401], [8.645, 0.085, 2.576], [3.254, 6.329, 6.622], [2.534, 3.008, 7.939], [9.495, 0.385, 9.775], [10.642, 2.52, 0.943], [10.17, 1.491, 7.179], [0.438, 1.124, 10.012], [8.377, 8.161, 7.301], [2.458, 2.9, 11.585], [4.192, 0.987, 5.921], [9.336, 4.862, 7.211], [6.469, 6.728, 4.281], [9.901, 2.193, 4.384], [1.025, 0.253, 6.911], [7.811, 10.403, 5.811], [6.278, 0.973, 4.042], [10.766, 7.57, 5.93], [0.897, 6.783, 4.077], [10.67, 6.28, 1.966], [1.844, 5.064, 1.559], [7.653, 1.836, 6.336], [5.188, 9.373, 6.213], [10.525, 10.91, 4.689], [0.068, 9.022, 2.29]], "O": [[11.671, 4.707, 10.67], [7.636, 5.954, 1.463], [5.456, 7.695, 8.321], [5.086, 3.758, 6.911], [3.526, 11.122, 3.768], [6.011, 0.034, 0.893], [7.009, 3.915, 4.876], [1.157, 1.307, 4.083], [7.635, 3.013, 2.153], [3.078, 3.386, 4.692], [5.475, 2.918, 0.411], [10.809, 9.935, 7.806], [4.298, 5.36, 11.337], [4.036, 2.135, 2.423], [6.929, 9.27, 9.739], [5.099, 4.908, 2.51], [2.829, 8.653, 9.005], [9.027, 6.835, 10.896], [6.831, 11.476, 8.282], [1.826, 8.703, 6.588], [2.116, 8.021, 0.749], [10.899, 10.928, 0.702], [0.36, 9.216, 10.374], [8.717, 9.205, 1.183], [7.549, 2.777, 9.336], [1.013, 4.708, 6.186], [5.806, 8.76, 0.748], [9.29, 5.106, 4.279], [2.317, 11.131, 0.384]]}}, "structure_relaxed_by_dft": {"cubic_cell_side_angstrom": 11.684, "positions_angstrom": {"Ba": [[6.449, 5.842, 6.826], [9.395, 9.382, 10.17], [11.663, 3.719, 8.379], [0.617, 3.954, 3.823], [4.456, 7.488, 2.501], [8.299, 3.958, 11.301], [1.458, 9.875, 4.413], [6.3, 7.016, 10.633], [2.196, 6.426, 10.361], [4.823, 3.053, 9.561], [4.753, 10.333, 10.459]], "Hf": [[3.864, 4.075, 1.081], [3.146, 1.443, 4.037], [11.334, 0.911, 5.421], [9.909, 6.74, 7.621], [1.01, 9.702, 0.522], [10.589, 0.858, 11.33], [2.791, 1.049, 7.53], [3.816, 8.175, 7.246], [9.687, 9.377, 5.998], [10.051, 10.053, 2.653], [11.143, 0.252, 8.354], [0.709, 3.792, 0.439], [9.33, 2.014, 2.444], [5.159, 10.96, 4.839], [9.106, 7.11, 1.052], [7.088, 8.56, 4.673], [8.211, 0.393, 4.762], [1.133, 6.713, 6.18], [8.088, 1.205, 8.328], [6.959, 5.096, 3.247], [0.886, 6.916, 2.087], [5.85, 2.338, 5.662], [8.891, 3.5, 5.715], [10.244, 6.766, 4.073], [5.968, 1.718, 1.915], [3.076, 4.22, 6.465], [2.243, 1.031, 10.854], [6.777, 9.47, 7.736], [0.874, 8.895, 8.41], [6.924, 10.128, 1.616]], "N": [[0.269, 6.995, 8.258], [3.525, 0.664, 9.385], [9.096, 8.502, 3.89], [6.105, 9.682, 3.366], [8.66, 0.094, 2.509], [3.245, 6.303, 6.724], [2.461, 2.975, 7.892], [9.434, 0.379, 9.759], [10.586, 2.559, 0.893], [10.159, 1.52, 7.154], [0.404, 1.126, 10.025], [8.355, 8.127, 7.287], [2.46, 2.884, 11.621], [4.171, 0.956, 5.896], [9.31, 4.884, 7.178], [6.465, 6.701, 4.314], [9.893, 2.156, 4.392], [1.001, 0.188, 6.925], [7.812, 10.394, 5.827], [6.282, 0.987, 4.036], [10.737, 7.511, 5.931], [0.867, 6.765, 4.091], [10.668, 6.251, 1.969], [1.899, 5.069, 1.575], [7.651, 1.803, 6.312], [5.232, 9.28, 6.102], [10.489, 10.895, 4.678], [0.117, 9.038, 2.302]], "O": [[0.182, 4.813, 10.628], [7.622, 5.939, 1.488], [5.457, 7.798, 8.329], [5.042, 3.738, 6.918], [3.541, 11.108, 3.721], [6.028, 0.047, 0.86], [6.976, 3.908, 4.928], [1.168, 1.295, 4.079], [7.637, 3.012, 2.169], [3.084, 3.371, 4.658], [5.577, 2.951, 0.395], [10.776, 9.917, 7.797], [4.337, 5.334, 11.3], [4.054, 2.145, 2.385], [7.016, 9.298, 9.731], [5.122, 4.883, 2.528], [2.856, 8.752, 8.967], [8.997, 6.744, 10.837], [6.708, 11.471, 8.263], [1.847, 8.691, 6.554], [2.16, 8.034, 0.798], [10.909, 10.897, 0.682], [0.413, 9.184, 10.371], [8.735, 9.134, 1.182], [7.414, 2.741, 9.296], [1.003, 4.707, 6.164], [5.83, 8.767, 0.718], [9.229, 5.02, 4.202], [2.365, 11.126, 0.392]]}}, "run_times": ["melt and quench on the learned potential PET-MAD-S 1.6 (with VASP's single points, to correct its pressure), 6 runs (98 to 100 atoms): 4,563 to 8,971 s each on 4 vCPUs (AMD EPYC, Intel Xeon).", "r²SCAN+rVV10 relaxation in VASP, 6 runs (98 to 100 atoms): 1,111 to 3,309 s each on 16 vCPUs (AMD EPYC, Intel Xeon).", "r²SCAN response to a field in VASP, 4 runs (98 atoms): 2,046 to 3,546 s each on 16 vCPUs (AMD EPYC, Intel Xeon).", "r²SCAN+rVV10 force constants in VASP, 4 runs (98 atoms): 801 to 1,395 s each on 16 vCPUs (AMD EPYC, Intel Xeon).", "r²SCAN+rVV10 elastic constants in VASP, 6 runs (98 to 100 atoms): 1,265 to 2,024 s each on 16 vCPUs (AMD EPYC, Intel Xeon).", "HSE06 levels in VASP, 4 runs (98 atoms): 347 to 418 s each on 16 vCPUs (AMD EPYC, Intel Xeon).", "r²SCAN optical spectrum in VASP, 4 runs (98 atoms): 745 to 1,287 s each on 16 vCPUs (AMD EPYC, Intel Xeon)."]}